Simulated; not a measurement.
{"formula": "NbCoAs", "space_group": "Pnma", "property": "plasma frequency and Fermi velocity", "method": {"name": "r²SCAN", "program": "The DFT code and BoltzTraP2 26.3.1", "known_error": "In our tests on 28 metals, its plasma frequencies missed the measured ones by 13% in the median and were mostly too high, most of all in the magnets Fe and FeSn, at 1.7 and 2.6 times the measured."}, "notes": ["BoltzTraP2 interpolated the bands from 216 irreducible k-points. The sums over the Fermi surface are at 300 K, without spin–orbit coupling. The plasma frequency is Drude's, unscreened. All electrons are taken to have one mean free path λ, which isn't calculated. Correlations that make electrons heavier are left out.", "These are the figures of the magnetic order that is given, and can change much with that order.", "The remaining notes are on the crystal's structure and ground state.", "r²SCAN puts the magnetic metals Cr, Fe and Co too low in energy beside many of their compounds, so one that has been made can seem unstable, most of all where that element is among its competing phases.", "r²SCAN can give a metal moments that are too large, or that the real one lacks, and can choose the wrong order."], "values": {"plasma_frequency_eV": 2.28, "rms_fermi_velocity_1e5_m_per_s": 2.69, "resistivity_times_mean_free_path_1e-16_ohm_m2": 27.4, "lowest_plasma_frequency_eV": 2.21, "highest_plasma_frequency_eV": 2.36, "resistivity_times_mean_free_path_along_best_axis_1e-16_ohm_m2": 23.2, "resistivity_times_mean_free_path_along_worst_axis_1e-16_ohm_m2": 31.3, "spin_polarisation_of_current_percent": 41}, "structure": {"cell": {"a": 6.302, "b": 3.715, "c": 7.139}, "sites": [["Nb", "4c", 0.02, 0.25, 0.1712], ["Co", "4c", 0.1462, 0.25, 0.5659], ["As", "4c", 0.28, 0.25, 0.8793]], "relaxed_in": "r²SCAN", "starting_structure": "a calculated one from the Materials Project"}, "ground_state": {"method": "r²SCAN", "program": "dft", "energy_above_hull_meV_per_atom": 32, "magnetic_order": "ferromagnetic"}, "notes_on_the_results": {"notes": ["The plasma frequency is 2.36 eV along b, 2.27 along c and 2.21 along a, with a root mean square of 2.28.", "The resistivity times λ is 23.2 × 10⁻¹⁶ Ω m² along b, 29.2 along a and 31.3 along c, with a harmonic mean of 27.4.", "The mean plasma frequency is 1.91 eV for the majority spin and 1.23 eV for the minority spin, which add in squares. In these sums the two spins have 0.20 and 0.18 states per eV and atom, with root-mean-square velocities of 3.11 and 2.12 × 10⁵ m/s. With one relaxation time, the current's spin polarisation is 41%, in favour of the majority spin."]}, "run_times": {"this_property": ["r²SCAN single point with band energies, 3 runs (12 atoms, 528 k-points, spin-polarised): from 26 s (bands at 90 k-points) to 51 s (bands at 320 k-points) on 16 vCPUs (AMD EPYC), summing to 1.8 min.", "BoltzTraP2, band interpolation and Boltzmann transport, 2 runs (12 atoms, 14 bands): 4 s (90 irreducible k-points) and 4 s (216 irreducible k-points) on 4 vCPUs (AMD EPYC).", "Together these used 30 vCPU-minutes."]}}